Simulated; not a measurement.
{"formula": "HfRuIrGa", "space_group": "F-43m", "property": "quasiparticle band gap", "method": {"name": "G₀W₀ from HSE06, without phonons or spin–orbit coupling", "program": "dft", "known_error": "We have no test from so narrow a gap in HSE06, and in our tests on six compounds of Fe, Ni or Ru without moments, G₀W₀ from HSE06 was always wider than the measured gap, by 0.1 to 0.9 eV."}, "notes": ["Spin–orbit coupling on Ir can narrow the gap by tenths of an eV or more where its p or d states form a band edge, above all a degenerate one.", "The DFT code gives the quasiparticle levels, and our own scripts extrapolate them in plane waves and k-points and interpolate them onto a denser mesh of k-points."], "caution": "Some of these results are doubtful; see the notes after them.", "values": {"band_gap_eV": 0.0, "numerical_error_eV": 0.08, "quasiparticle_weight_at_valence_top": 0.78, "quasiparticle_weight_at_conduction_bottom": 0.74, "gap_between_the_same_states_in_HSE06_eV": 0.14, "gap_between_the_same_states_with_bare_exchange_eV": 3.8}, "structure": {"cell": {"a": 6.254}, "sites": [["Hf", "4a", 0, 0, 0], ["Ru", "4c", 0.25, 0.25, 0.25], ["Ir", "4d", 0.75, 0.75, 0.75], ["Ga", "4b", 0.5, 0.5, 0.5]], "relaxed_in": "r²SCAN", "starting_structure": "a calculated one from the Open Quantum Materials Database"}, "ground_state": {"method": "r²SCAN", "program": "dft", "energy_above_hull_meV_per_atom": 0, "band_gap_eV": 0.0, "band_gap_with_spin_orbit_eV": 0.0, "magnetic_order": "none"}, "notes_on_the_results": {"notes": ["Those differ slightly, which adds to the error of any difference between the runs, and can by itself fail a check.", "G₀W₀ closes the gap, or leaves it under 0.05 eV.", "On 216 k-points, with the screening and the empty bands cut off at 100 eV, G₀W₀'s gap is an unconverged 0.30 eV. Extrapolating the mesh, from 128 and 216 points, changes that by +0.01 eV. Extrapolating the basis, by runs with harder PAW files and cutoffs of up to 400 eV on a coarser mesh, and by a remainder that is fitted to higher cutoffs in small cells, changes it by −0.26 eV. An edge lies between the mesh's points, where the correction is interpolated. The numerical error is about ±0.08 eV, mostly from the basis.", "A gap as narrow as HSE06's screens too strongly, and one step of GW from it is unreliable."]}, "run_times": {"this_property": ["G₀W₀@HSE06 quasiparticle energies with their ground state, 3 runs (4 atoms, 175 bands, 100 eV screening cutoff): from 8 s (2×2×2 k-mesh) to 46 s (6×6×6 k-mesh) on 4 vCPUs (Intel Xeon), summing to 85 s.", "G₀W₀@HSE06 quasiparticle energies with their ground state, 3 runs (4 atoms, 2×2×2 k-mesh): from 44 s (341 bands, 165 eV screening cutoff) to 2.4 min (1,158 bands, 400 eV screening cutoff) on 16 vCPUs, summing to 5.5 min.", "r²SCAN single point with band energies (4 atoms, 9×9×9 k-mesh, bands at 20 k-points): 10 s on 4 vCPUs (Intel Xeon).", "Together these used 94 vCPU-minutes."]}}